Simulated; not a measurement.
{"formula": "Se2S", "space_group": "P2_1", "property": "phonon spectrum", "method": {"name": "harmonic phonons by finite displacements in r²SCAN+rVV10", "program": "The DFT code for the forces and phonopy 4.13 for the dynamical matrices, with our own scripts for the force constants, their interpolation and the sums", "known_error": "In our tests of r²SCAN on insulators without moments, the highest optical frequency at Γ, without any longitudinal shift, was typically 1.3% from the measured one (91 crystals) and the entropy at 298 K 1.2% (62), with nine in ten within about 6 and 4%, but one soft polar mode was 30% too low. Those tests had phonopy's usual interpolation, and not this one, which hasn't been tested against measurement. It's least sure for the softest sound waves, which it can make too stiff or too soft, and so for the displacements, above all in layers, chains or molecules."}, "notes": ["The force constants are from frozen waves at 10 distinct wavevectors, on a superlattice that is at least 12 Å across.", "The LO–TO splitting is from Born charges and ε∞ found by perturbation theory with r²SCAN.", "The optical frequencies at Γ are without the shift of the longitudinal modes.", "The sums over the modes are given whether or not the crystal survives to each temperature, and leave out anharmonicity and thermal expansion.", "An instability between the calculated wavevectors could be missed, as could a weak one to a uniform strain.", "The Debye temperature is that of a Debye spectrum with the same mean frequency, and can lie far from the usual one, which rests on the sound waves.", "Wavevectors q are in the reciprocal axes of the conventional cell.", "The remaining notes are on the crystal's structure and ground state.", "The gap in r²SCAN+rVV10 is typically 20 to 30% too narrow, by our tests."], "caution": "Some of these results are doubtful; see the notes after them.", "values": {"has_imaginary_modes": false, "highest_frequency_cm-1": 359, "optical_frequencies_at_gamma_cm-1": [29, 36, 65, 98, 98, 154, 159, 182, 182, 233, 234, 328, 329, 349, 350], "highest_longitudinal_frequency_at_gamma_cm-1": 352, "frequencies_at_zone_boundary_cm-1": {"q = (0, 1/2, 0)": [19, 19, 27, 27, 46, 46, 99, 99, 157, 157, 182, 182, 234, 234, 329, 329, 350, 350], "q = (1/2, 0, 0)": [32, 37, 46, 55, 72, 73, 78, 80, 149, 157, 166, 171, 224, 226, 327, 330, 357, 359], "q = (1/2, 1/2, 0)": [41, 41, 47, 47, 72, 72, 78, 78, 153, 153, 170, 170, 225, 225, 329, 329, 357, 357], "q = (0, 0, 1/2)": [41, 47, 57, 63, 87, 88, 102, 105, 140, 142, 170, 171, 219, 219, 315, 316, 352, 353], "q = (1/2, 1/2, 1/2)": [42, 42, 72, 72, 83, 83, 97, 97, 137, 137, 165, 165, 219, 219, 320, 320, 345, 345], "q = (1/2, 0, 1/2)": [43, 44, 70, 72, 83, 84, 96, 100, 135, 138, 164, 165, 218, 219, 320, 320, 344, 344], "q = (0, 1/2, 1/2)": [44, 44, 60, 60, 87, 87, 103, 103, 141, 141, 170, 170, 219, 219, 315, 315, 352, 352]}, "dispersion_cm-1": {"(ζ, 0, 0)": {"ζ = 0": [0, 0, 0, 29, 36, 65, 98, 98, 155, 159, 182, 189, 233, 234, 328, 334, 349, 352], "ζ = 1/8*": [11, 23, 25, 39, 43, 63, 93, 96, 155, 159, 181, 187, 232, 233, 328, 333, 350, 353], "ζ = 1/4*": [23, 38, 46, 53, 56, 58, 86, 88, 153, 158, 177, 181, 229, 230, 328, 331, 352, 355], "ζ = 3/8*": [31, 40, 48, 55, 65, 69, 80, 82, 151, 157, 170, 174, 226, 227, 328, 330, 356, 358], "ζ = 1/2": [32, 37, 46, 55, 72, 73, 78, 80, 149, 157, 166, 171, 224, 226, 327, 330, 357, 359]}, "(0, ζ, 0)": {"ζ = 0": [0, 0, 0, 29, 38, 65, 98, 99, 154, 160, 182, 182, 234, 234, 329, 330, 349, 350], "ζ = 1/8*": [5, 8, 12, 29, 37, 64, 98, 99, 154, 160, 182, 182, 234, 234, 329, 330, 349, 350], "ζ = 1/4*": [11, 15, 21, 29, 35, 60, 98, 99, 155, 159, 182, 182, 234, 234, 329, 329, 349, 350], "ζ = 3/8*": [15, 21, 22, 31, 37, 54, 99, 99, 156, 158, 182, 182, 234, 234, 329, 329, 350, 350], "ζ = 1/2": [19, 19, 27, 27, 46, 46, 99, 99, 157, 157, 182, 182, 234, 234, 329, 329, 350, 350]}, "(0, 0, ζ)": {"ζ = 0": [0, 0, 0, 29, 36, 65, 98, 102, 154, 159, 182, 182, 233, 235, 328, 332, 349, 351], "ζ = 1/8*": [14, 22, 35, 42, 52, 64, 99, 101, 147, 153, 182, 183, 231, 233, 326, 330, 349, 352], "ζ = 1/4*": [29, 39, 46, 61, 71, 73, 103, 107, 135, 139, 180, 182, 227, 228, 320, 325, 349, 352], "ζ = 3/8*": [40, 48, 50, 63, 81, 84, 107, 112, 133, 135, 174, 176, 221, 222, 316, 319, 351, 353], "ζ = 1/2": [41, 47, 57, 63, 87, 88, 102, 105, 140, 142, 170, 171, 219, 219, 315, 316, 352, 353]}}, "density_of_states": {"bin_width_cm-1": 20, "percent_of_modes": [0, 4, 16, 10, 9, 5, 6, 5, 9, 3, 1, 10, 0, 0, 0, 3, 8, 11]}, "mean_frequency_cm-1": 164, "mean_frequency_by_element_cm-1": {"Se": 131, "S": 231}, "debye_temperature_of_the_mean_frequency_K": 315, "widest_gap_cm-1": 79, "branch_groups": [{"branches": 8, "range_cm-1": [0, 113], "kinetic_energy_percent": {"Se": 84, "S": 16}}, {"branches": 4, "range_cm-1": [128, 189], "kinetic_energy_percent": {"Se": 58, "S": 42}}, {"branches": 2, "range_cm-1": [218, 236], "kinetic_energy_percent": {"Se": 94}}, {"branches": 2, "range_cm-1": [315, 336], "kinetic_energy_percent": {"S": 76, "Se": 24}}, {"branches": 2, "range_cm-1": [344, 359], "kinetic_energy_percent": {"S": 72, "Se": 28}}], "zero_point_energy_meV_per_atom": 30.6, "vibrational_free_energy_meV_per_atom": {"50 K": 29, "100 K": 23, "200 K": 0, "298 K": -34, "600 K": -182, "1000 K": -437}, "vibrational_entropy_J_per_K_mol_atoms": {"50 K": 6.8, "100 K": 15.7, "200 K": 28.9, "298 K": 37.9, "600 K": 54.7, "1000 K": 67.3}, "isochoric_heat_capacity_J_per_K_mol_atoms": {"50 K": 9.7, "100 K": 16.2, "200 K": 21.5, "298 K": 23.2, "600 K": 24.5, "1000 K": 24.8}, "isochoric_specific_heat_at_298_K_J_per_g_K": 0.367, "mean_on_site_force_constant_N_per_m": {"Se": 117, "S": 124}, "rms_displacement_along_one_axis_at_298_K_Å": {"Se": 0.145, "S": 0.15}, "rms_displacement_along_one_axis_at_0_K_Å": {"Se": 0.051, "S": 0.061}, "rms_displacement_by_axis_at_298_K_Å": {"Se": {"a": 0.155, "b": 0.161, "c": 0.114}, "S": {"a": 0.173, "b": 0.155, "c": 0.114}}}, "structure": {"cell": {"a": 4.089, "b": 8.247, "c": 4.764, "beta": 89.32}, "sites": [["Se", "2a", -0.0172, 0, 0.4269], ["Se", "2a", 0.3748, 0.6044, 0.2187], ["S", "2a", -0.0367, 0.197, 0.1092]], "relaxed_in": "r²SCAN+rVV10", "starting_structure": "a calculated one from the Alexandria database"}, "ground_state": {"method": "r²SCAN+rVV10", "program": "dft", "energy_above_hull_meV_per_atom": 41, "magnetic_order": "none"}, "notes_on_the_results": {"notes": ["For the interpolation, each force constant, apart from the dipoles' part, which is summed by Ewald's method, is shared among its pair's periodic images, with weights that fall as the seventh power of their distance, and the shares are then adjusted to meet Born and Huang's conditions of rotational invariance and zero stress. That leaves the modes at the superlattice's own wavevectors as they were calculated.", "The zone's boundary is listed only where a wave doubles the cell. The softest mode there has 83% of its kinetic energy on Se and 17% on S, and moves the atoms mostly along a.", "The displacements are rough, since they rest on long waves that slide layers, chains or molecules past one another.", "The dispersion's lines are in the reciprocal axes of the conventional cell, and run from Γ up to the wave that doubles the primitive cell. A point with * is interpolated, which is least sure for the lowest branches, and can make a real mode imaginary, or an imaginary one real. At ζ = 0 the longitudinal modes have their shift for that direction.", "The remaining notes are on the crystal's structure and ground state.", "Another structure of this formula, one built by analogy with a form of TeSe₂, in space group C2, lies 6 meV per atom below the crystal."]}, "run_times": {"this_property": ["r²SCAN+rVV10 single point, 19 runs (6 atoms, 192 k-points): 31 to 53 s each on 4 vCPUs (Intel Xeon), summing to 12 min.", "r²SCAN+rVV10 single point, 99 runs: from 6 s (12 atoms, 96 k-points) to 82 s (24 atoms, 48 k-points) on 16 vCPUs, summing to 42 min.", "r²SCAN DFPT permittivity and Born charges with their ground state (6 atoms, 108 k-points, further k-points of its own for the field's response): 41 s on 16 vCPUs (AMD EPYC).", "phonopy, phonon spectrum and thermal properties from given force constants (6 atoms): 2 s on 4 vCPUs (Intel Xeon).", "phonopy, phonon spectrum and thermal properties from given force constants (6 atoms): 6 s on 1 vCPU (Intel Xeon).", "phonopy, phonon density of states from given force constants (6 atoms): 2 s on 1 vCPU (Intel Xeon).", "phonopy, phonon dispersion from given force constants (6 atoms): 1 s on 1 vCPU (Intel Xeon).", "Together these used 12 vCPU-hours."]}}